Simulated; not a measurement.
{"material": "perovskite CaTiO₃ with 3 Hf for Ti in 8 formula units, with its cations in a quasi-random order, stress-free", "wanted": "its permittivity, soft modes and gap, as a capacitor's dielectric", "series": ["perovskite ATiO₃ with 3 Hf for Ti in 8 formula units, with its cations in a quasi-random order, stress-free: A changes", "perovskite CaTiO₃ with 3 M for Ti in 8 formula units, with its cations in a quasi-random order, stress-free: M changes", "perovskite CaTiO₃ with n times 1 Hf for Ti, with its cations in a quasi-random order, stress-free: the share changes"], "method": "Plane-wave PAW DFT in VASP 6.6.1 (a patched build, r10), at 0 K and without spin, in a neutral periodic cell, Ca₈Ti₅Hf₃O₂₄. It has a cutoff of 600 eV, mostly the GW potentials, a correction for Pulay stress, and 8 k-points, moved a quarter of a step off Γ. Its cations' order is the one in that cell whose pair correlations are nearest to a random alloy's. The learned potential PET-MAD searched for distortions from 34 shaken starts, and PBEsol relaxed its lowest 3 minima and went on from the lowest. As the cell repeats, its added Hf atoms form endless sheets of sites under 4 Å apart. Each functional relaxed the atoms and the lattice itself, and went on downhill wherever a vibration at Γ was unstable, alone or with a strain, whose stiffness was taken from the learned potential. So only distortions with this cell's period were tried. PBEsol then relaxed the cell again from forms in which some or all of its oppositely polarised chains of octahedra were made parallel. None ended in another form of this phase that was clearly lower. Force constants are by central differences: along all 117 directions in PBEsol, and along the soft and polar ones (16 in r²SCAN+rVV10 and 23 in the LDA) in the others, with PBEsol's between the rest. Optical permittivities and Born charges are by perturbation theory, which VASP doesn't have for meta-GGAs. So each permittivity that is labelled r²SCAN+rVV10 has that functional's structure and forces, but PBEsol's optical part and Born charges on that structure. For fields of 1 MV/cm, the atoms are relaxed at fixed strain under the field's forces on their zero-field Born charges, with the symmetry that the field leaves. Gaps are on a finer mesh through Γ. A hybrid's is for the r²SCAN+rVV10 structure, as PBEsol's gap there plus the hybrid's change from it on a coarse mesh. The dielectric-dependent hybrid is PBE0 with its share of exact exchange set to 1 over PBEsol's mean optical permittivity there.", "definitions": "Permittivities are relative and at fixed strain, for one domain with classical ions at 0 K, and have no part from moving walls, hopping defects or carriers. a, b and c are the conventional axes of the ideal perovskite structure, as this cell deforms them. Where it shears them, values along a, b and c are along the three perpendicular directions that lie nearest to them. A mean is a third of the trace. A numerical range is for every force constant being 0.1 eV/Å² stiffer or softer, and a permittivity is given as over a value where a direction that carries a dipole is too flat to resolve. The permittivity between two fields is the change in electric displacement over the change in field, each applied to the relaxed cell. An axis's soft mode is the lowest transverse vibration that gives at least a tenth of the ions' permittivity along it, or else the one that gives most. Where several give about a tenth, a slight change in the forces can change which that is. A negative frequency is an imaginary one. A polar distortion is one that allows a polarisation which the ions on their ideal sites wouldn't, and may be only a dopant's off-centring. Shifts are from the nearest ideal sites, less the anions' mean shift. Their polarisation has no part from the electrons, and includes that of the atoms that move around a dopant or vacancy, which isn't ferroelectricity. Space groups hold within 0.012 Å, and coordinations are Hoppe's effective ones. A cell's framework is the bonds of the cations on Ti's sites, up to 1.3 times each one's mean length. The cell counts as its phase while it keeps most of the ideal framework's bonds, gains few others, and keeps roughly its shape, so it may be tilted, distorted, or rebuilt around a dopant.", "known_errors": ["Against measurements, where the first method is judged by marks that were set beforehand. In these checks alone, a cell with any polar distortion counts as having a 1/ε of 0, since none of the measured crystals is ferroelectric.", "1/ε of titanates and KTaO₃ at room temperature, in r²SCAN+rVV10, PBEsol and the LDA: 5 values are off by a mean 46%, 61% and 32%, or with signs −43%, −61% and −12% (mark 20%). That misses. Scored again afterwards, with each polar cell's own permittivity: 5 values are off by a mean 36%, 42% and 32%, or with signs −33%, −41% and −12%.", "1/ε of rutile, titanates and BaZrO₃ under 50 K, in r²SCAN+rVV10, PBEsol and the LDA: 6 values are off by a mean 32%, 49% and 31%, or with signs −27%, −49% and −2.7% (mark 20%). That misses.", "1/ε between undoped oxides or their axes, in r²SCAN+rVV10, PBEsol and the LDA: 20 changes are off by 23%, 24% and 26% of their mean size (mark 50%); the sign is right in 20, 20 and 20 of 20 (mark 80%). That passes. Scored again afterwards, with each polar cell's own permittivity: 20 changes are off by 24%, 26% and 26% of their mean size; the sign is right in 20, 19 and 20 of 20.", "1/ε with doping or alloying, in rutile, perovskites and MgO, where Al in rutile has only a sign, in r²SCAN+rVV10, PBEsol and the LDA: 7 changes are off by 132%, 122% and 136% of their mean size (mark 50%); the sign is right in 8, 5 and 7 of 10 (mark 80%). That misses. Scored again afterwards, with each polar cell's own permittivity: 7 changes are off by 62%, 72% and 63% of their mean size; the sign is right in 8, 6 and 7 of 10.", "Whether a crystal, alloy or strained film is ferroelectric when cold, in r²SCAN+rVV10, PBEsol and the LDA: it's right in 17, 15 and 17 of 19 (mark 80%). That passes.", "SrTiO₃'s permittivity between ±1 MV/cm at room temperature, from a fit that is probably extrapolated, and which of two directions in rutile a field lowers more, in r²SCAN+rVV10, PBEsol and the LDA: 1 value is off by 39%, 54% and 17%, or with signs 39%, 54% and 17% (mark 30%); the sign is right in 1, 1 and 1 of 1 (mark 100%). That misses.", "Undoped oxides' soft modes at room temperature, in r²SCAN+rVV10, PBEsol and the LDA: 11 values are off by a mean 17%, 27% and 15%, or with signs −14%, −27% and −9% (mark 15%). That misses.", "Undoped oxides' lattice constants at room temperature, in r²SCAN+rVV10, PBEsol and the LDA: 12 values are off by a mean 0.2%, 0.3% and 1.2%, or with signs −0.2%, −0.3% and −1.2% (mark 0.5%). That passes.", "Undoped oxides' optical permittivity, which for the first method is PBEsol's on its structure, in r²SCAN+rVV10, PBEsol and the LDA: 7 values are off by a mean 15%, 16% and 15%, or with signs 15%, 16% and 15% (mark 10%). That misses.", "Undoped oxides' gaps, mostly optical ones, in HSE06, the dielectric-dependent hybrid, r²SCAN+rVV10, PBEsol and the LDA: 18 values are off by a mean 8%, 6%, 29%, 42% and 40%, or with signs −2.6%, 3.0%, −29%, −42% and −40% (mark 10%); 11 changes are off by 38%, 20%, 38%, 48% and 43% of their mean size (mark 50%); the sign is right in 10, 11, 10, 9 and 10 of 11 (mark 80%). That passes.", "Undoped CaTiO₃'s permittivity in r²SCAN+rVV10 is about 290 to 590 along its axes, against a measured 170 at room temperature (quoted by Železný and others).", "A ferroelectric cell's permittivity is that of one frozen domain. So a dopant or strain that makes it more polar can lower it here, and yet raise it at room temperature, by bringing the Curie point nearer. No such permittivity has a check against measurements.", "A finer k-mesh moved a soft mode's force constant by up to 0.1 eV/Å² in rutile, anatase and SrTiO₃, which is about 3% of a permittivity of 100, and 30% of one of 1,000. Equivalent axes can differ by as much. Four cases were repeated whole on finer meshes, which moved their gaps by under 1%.", "In the first 63 repeats in Quantum ESPRESSO, with other potentials, PBEsol's 1/ε differed by a median 3%. Soft crystals differed more: KTaO₃'s permittivity was about 330 here and 2,500 there, and BaO's 109 and 75.", "A doped cell is one arrangement, and not an average over them. So the arrangement, and the cell's shape, can decide the sign of a change, and of a trend with the share.", "The learned potential slightly favours polar forms. Of the first 135 cells that were searched again from another seed, two ended lower, by 1 and 4 meV per formula unit. "], "doubts": ["Some of these results are doubtful; see the notes after them."], "static_permittivity_along_a_b_c": {"r²SCAN+rVV10": [92.8, 76.5, 43.7], "PBEsol": [73.9, 74.5, 44.6], "LDA": [95.5, 84.2, 48.1]}, "mean_static_permittivity": {"r²SCAN+rVV10": 71.0, "PBEsol": 64.3, "LDA": 75.9}, "principal_static_permittivities": {"r²SCAN+rVV10": [43.4, 73.1, 96.4], "PBEsol": [44.1, 69.6, 79.3], "LDA": [47.6, 76.1, 104]}, "optical_permittivity_along_a_b_c": {"PBEsol on the r²SCAN+rVV10 structure": [5.37, 5.33, 5.35], "PBEsol": [5.33, 5.3, 5.32], "LDA": [5.45, 5.42, 5.42]}, "along b (the most polarisable axis in PBEsol)": {"static_permittivity's_numerical_range": {"r²SCAN+rVV10": [72.5, 81.2], "PBEsol": [70.4, 79.5], "LDA": [79.4, 89.9]}, "permittivity_between_fields_of_±1_MV_per_cm": {"r²SCAN+rVV10": 144, "PBEsol": 91.6, "LDA": 128}, "polarisation_gained_in_each_field_uC_per_cm2": {"r²SCAN+rVV10": [20.01, 5.35], "PBEsol": [10.61, 5.43], "LDA": [16.43, 6.04]}, "energy_stored_in_each_field_J_per_cm3": {"r²SCAN+rVV10": [6.42, 2.51], "PBEsol": [5.65, 2.58], "LDA": [6.03, 2.84]}}, "soft_mode_along_a_b_c_per_cm": {"r²SCAN+rVV10": [84, 106, 216], "PBEsol": [103, 100, 210], "LDA": [85, 85, 136]}, "its_share_of_the_ions'_permittivity": {"r²SCAN+rVV10": [0.31, 0.2, 0.17], "PBEsol": [0.24, 0.18, 0.18], "LDA": [0.29, 0.11, 0.1]}, "the_cell's_lowest_and_highest_optical_vibration_per_cm": {"PBEsol": [81, 817]}, "gap_eV": {"r²SCAN+rVV10": 2.94, "PBEsol": 2.58, "LDA": 2.42, "HSE06": 4.12, "dielectric-dependent hybrid": 4.27}, "dielectric-dependent_hybrid's_share_of_exact_exchange": 0.187, "space_group": {"r²SCAN+rVV10": "P1, with a polar distortion", "PBEsol": "P1, with a polar distortion", "LDA": "P1, with a polar distortion"}, "a_b_c_A": {"r²SCAN+rVV10": [3.882, 3.872, 3.88], "PBEsol": [3.879, 3.868, 3.877], "LDA": [3.839, 3.826, 3.841]}, "angles_deg": {"r²SCAN+rVV10": [89.9, 91.4, 90.1], "PBEsol": [89.9, 91.6, 90.1], "LDA": [89.9, 91.7, 90.1]}, "volume_per_formula_unit_A3": {"r²SCAN+rVV10": 58.3, "PBEsol": 58.16, "LDA": 56.39}, "mean_polar_shift_of_Ti_along_a_b_c_A": {"r²SCAN+rVV10": [-0.021, -0.055, -0.037], "PBEsol": [-0.02, -0.062, -0.039], "LDA": [-0.022, -0.04, -0.03]}, "polarisation_of_the_ions'_shifts_by_formal_charges_uC_per_cm2": {"r²SCAN+rVV10": 5.9, "PBEsol": 6.4, "LDA": 4.7}, "mean_angle_at_the_anions_that_join_octahedra_deg": {"r²SCAN+rVV10": 150.6, "PBEsol": 150.1, "LDA": 149.5}, "what_explains_them_in_r²SCAN+rVV10": {"by_element": {"Ca": {"mean_bond_A": 2.453, "shortest_bond_A": 2.299, "coordination": 7.1, "largest_shift_A": 0.34, "mean_PBEsol_born_charge_along_a_b_c_e": [2.44, 2.4, 2.46]}, "Hf": {"mean_bond_A": 2.06, "shortest_bond_A": 2.038, "coordination": 6.0, "largest_shift_A": 0.02, "mean_PBEsol_born_charge_along_a_b_c_e": [5.92, 5.8, 6.34]}, "Ti": {"mean_bond_A": 1.957, "shortest_bond_A": 1.872, "coordination": 5.7, "largest_shift_A": 0.12, "mean_PBEsol_born_charge_along_a_b_c_e": [6.32, 6.36, 6.04]}, "O": {"largest_shift_A": 0.67, "mean_PBEsol_born_charge_along_a_b_c_e": [-2.87, -2.85, -2.87]}}, "framework's_bonds": {"ideal": 48, "lost": 0, "new": 0}, "valence_edge": {"over_the_mean_potential_at_the_oxygen_cores_eV": 121.76, "elements'_shares": {"O": 0.94}}, "conduction_edge": {"over_the_mean_potential_at_the_oxygen_cores_eV": 124.7, "elements'_shares": {"Ti": 0.93, "O": 0.06}}}, "changes": {"from": "perovskite CaTiO₃, stress-free", "1000 over the mean static permittivity": {"r²SCAN+rVV10": 12.1, "PBEsol": 15.3, "LDA": 8.0, "methods_agree_on_the_sign": "yes", "note": "In PBEsol this change is only an estimate, since a direction in the cell that it's compared with is too flat to resolve. With a force constant of 0.02 eV/Å² there, 1000 over that cell's permittivity is 0.2, but it could be from 0 to 0.9."}, "the permittivity between fields of ±1 MV/cm along the most polarisable axis": {"r²SCAN+rVV10": -47.0, "PBEsol": -116.4, "LDA": -21.0, "methods_agree_on_the_sign": "yes"}, "the gap, in eV": {"r²SCAN+rVV10": 0.1, "PBEsol": 0.15, "LDA": 0.0, "HSE06": 0.15, "dielectric-dependent hybrid": 0.41, "methods_agree_on_the_sign": "too close to tell"}}, "r²SCAN+rVV10_structure": {"cell_A": [[7.763, -0.007, -0.098], [-0.007, 7.744, 0.007], [-0.097, 0.007, 7.76]], "fractional_positions": {"Ca": "0.9726 0.9984 0.0065; 0.9866 0.9963 0.5373; 0.0288 0.5038 0.9716; 0.0263 0.5069 0.4790; 0.4758 0.9966 0.0189; 0.4690 0.9944 0.5275; 0.5111 0.4992 0.9586; 0.5268 0.5050 0.4934", "Hf": "0.2508 0.2494 0.2510; 0.7507 0.2518 0.2504; 0.7493 0.7512 0.2494", "Ti": "0.2407 0.2430 0.7533; 0.2520 0.7468 0.2389; 0.2514 0.7460 0.7409; 0.7391 0.2423 0.7450; 0.7555 0.7422 0.7534", "O": "0.3020 0.2896 0.9930; 0.0004 0.3131 0.1984; 0.2112 0.9910 0.1929; 0.2018 0.2067 0.5089; 0.0043 0.2166 0.7965; 0.2905 0.9999 0.7809; 0.2934 0.7065 0.0028; 0.0069 0.6939 0.2091; 0.2884 0.5075 0.3115; 0.2060 0.7901 0.5069; 0.0003 0.7849 0.7930; 0.2103 0.5017 0.7230; 0.7056 0.2018 0.9893; 0.5019 0.1865 0.3015; 0.8282 0.0012 0.2830; 0.7976 0.3060 0.5099; 0.5021 0.2863 0.7037; 0.7280 0.0046 0.6935; 0.7095 0.8052 0.9907; 0.4925 0.8048 0.2947; 0.6713 0.5016 0.2150; 0.7912 0.7038 0.5100; 0.4978 0.7176 0.7109; 0.7722 0.5059 0.8055"}}, "notes_on_the_results": {"doubts": ["In r²SCAN+rVV10 and the LDA a field of 1 MV/cm seems to switch the cell to another polarisation or form, which may even lie slightly lower, so the permittivity between the fields includes that jump, and may not be reversible.", "In PBEsol a field of 1 MV/cm polarises it over 50% more than its static permittivity would, so it's probably driven into or near another form, and may not come back.", "In r²SCAN+rVV10, PBEsol and the LDA the cell is polar, so its permittivity may be a frozen ferroelectric's, and far from that at room temperature."]}, "run_times": ["a search with the learned potential PET-MAD, 3 runs (20 to 40 atoms): 56 to 196 s each on 16 vCPUs (AMD EPYC, Intel Xeon).", "PBEsol relaxation in VASP, 6 runs (40 atoms): 285 to 954 s each on 32 vCPUs (AMD EPYC).", "PBEsol forces on displaced atoms in VASP, 13 runs (40 atoms): 1,634 to 2,292 s each on 32 vCPUs (AMD EPYC).", "r²SCAN+rVV10 relaxation in VASP (40 atoms): 668 s on 32 vCPUs (Intel Xeon).", "PBEsol permittivity and Born charges by perturbation theory in VASP, 2 runs (40 atoms): 1,251 to 1,479 s each on 32 vCPUs (AMD EPYC).", "r²SCAN+rVV10 forces on displaced atoms in VASP, 6 runs (40 atoms): 893 to 2,267 s each on 32 vCPUs (AMD EPYC, Intel Xeon).", "r²SCAN+rVV10 relaxation under constant forces in VASP, 7 runs (40 atoms): 696 to 1,631 s each on 32 vCPUs (AMD EPYC, Intel Xeon).", "PBEsol relaxation under constant forces in VASP, 2 runs (40 atoms): 659 to 675 s each on 32 vCPUs (AMD EPYC).", "LDA relaxation in VASP (40 atoms): 653 s on 32 vCPUs (AMD EPYC).", "LDA forces on displaced atoms in VASP, 6 runs (40 atoms): 251 to 1,769 s each on 32 vCPUs (AMD EPYC).", "LDA permittivity and Born charges by perturbation theory in VASP (40 atoms): 1,785 s on 32 vCPUs (Intel Xeon).", "LDA relaxation under constant forces in VASP, 2 runs (40 atoms): 392 to 956 s each on 32 vCPUs (AMD EPYC).", "r²SCAN+rVV10 levels on a fine mesh in VASP (40 atoms): 1,016 s on 32 vCPUs (AMD EPYC).", "PBEsol levels on a fine mesh in VASP, 2 runs (40 atoms): 328 to 464 s each on 32 vCPUs (AMD EPYC, Intel Xeon).", "LDA levels on a fine mesh in VASP (40 atoms): 507 s on 32 vCPUs (AMD EPYC).", "HSE06 single point in VASP, 3 runs (20 to 40 atoms): 391 to 1,438 s each on 32 vCPUs (AMD EPYC).", "dielectric-dependent hybrid single point in VASP (40 atoms): 1,401 s on 32 vCPUs (AMD EPYC).", "PBEsol relaxation in VASP, 4 runs (20 atoms): 103 to 194 s each on 16 vCPUs (AMD EPYC, Intel Xeon).", "PBEsol forces on displaced atoms in VASP, 4 runs (20 atoms): 459 to 638 s each on 16 vCPUs (AMD EPYC, Intel Xeon).", "r²SCAN+rVV10 relaxation in VASP, 2 runs (20 atoms): 630 to 703 s each on 16 vCPUs (AMD EPYC).", "PBEsol permittivity and Born charges by perturbation theory in VASP, 2 runs (20 atoms): 519 to 872 s each on 16 vCPUs (AMD EPYC).", "r²SCAN+rVV10 forces on displaced atoms in VASP, 5 runs (20 atoms): 498 to 1,066 s each on 16 vCPUs (AMD EPYC, Intel Xeon).", "LDA relaxation in VASP, 2 runs (20 atoms): 141 to 231 s each on 16 vCPUs (AMD EPYC).", "LDA forces on displaced atoms in VASP, 4 runs (20 atoms): 151 to 623 s each on 16 vCPUs (AMD EPYC).", "PBEsol levels on a fine mesh in VASP, 2 runs (20 atoms): 107 to 204 s each on 16 vCPUs (AMD EPYC, Intel Xeon)."]}